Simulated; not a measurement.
{"formula": "KTlO", "space_group": "C2/m", "property": "relaxed structure and formation energy", "method": {"name": "r²SCAN+rVV10", "program": "our DFT code", "known_error": "On compounds with a large volume per atom in our tests, it missed measured formation enthalpies by 0.06 eV per atom and volumes by 1.7% on average. Its competing phases and elements may have used one too. Put on one zero, their energies agreed within 0.13 meV per atom in nine of ten, but about one magnetic run in fifty ended in another state."}, "notes": ["The values with spin–orbit coupling rest on a further run, with no atom moved. All the others leave it out. In our tests on six compounds, our DFT code and VASP differed by 0.01 eV per atom on average in the coupling's effect on the formation energy.", "The hull is built from a list of measured and predicted phases of these elements, in the same method. Most of those were relaxed by a learned potential and then loosely by DFT, which in a few left the potential's cell as it was.", "Without spin–orbit coupling, which lowers free atoms of Tl, Pb, Bi and Po, the cohesive energy is too high.", "The formation energy is relative to bcc K, hcp Tl and O₂ molecules.", "The gap in r²SCAN+rVV10 is typically 20 to 30% too narrow, by our tests."], "structure": {"cell": {"a": 12.804, "b": 3.588, "c": 6.196, "beta": 106.74}, "sites": [["K", "4i", 0.1286, 0, 0.3478], ["Tl", "4i", 0.3639, 0, 0.1524], ["O", "4i", 0.2502, 0, 0.7831]], "relaxed_in": "r²SCAN+rVV10", "before_relaxation": {"source": "a measured one from the Crystallography Open Database", "space_group": "C2/m", "cell": {"a": 12.87, "b": 3.621, "c": 6.286, "beta": 106.5}, "sites": [["K", "4i", 0.128, 0, 0.346], ["Tl", "4i", 0.362, 0, 0.149], ["O", "4i", 0.252, 0, 0.76]]}}, "values": {"formation_energy_eV_per_atom": -1.128, "energy_above_hull_meV_per_atom": 0, "cohesive_energy_eV_per_atom": 3.17, "band_gap_eV": 1.45, "gap_is_direct": false, "least_direct_gap_eV": 2.11, "density_g_per_cm3": 6.32, "volume_Å3_per_atom": 22.72, "magnetic_order": "none", "formation_energy_with_spin_orbit_eV_per_atom": -1.106, "band_gap_with_spin_orbit_eV": 1.43, "least_direct_gap_with_spin_orbit_eV": 2.1, "dimensions_of_bonding": 3, "is_polar": false, "nearest_neighbours_Å": {"Tl–O": 2.33, "K–O": 2.65}, "neighbours": {"K": "3 O (2 at 2.65 and 1 at 2.70 Å) [KO₃, with angles of 85 and 95°]", "Tl": "3 O (1 at 2.33 and 2 at 2.42 Å) [TlO₃ trigonal pyramid]", "O": "3 Tl (1 at 2.33 and 2 at 2.42 Å) and 3 K (2 at 2.65 and 1 at 2.70 Å) [OTl₃K₃ octahedron, angles 85 to 96°]"}, "shortest_distances_of_other_pairs_Å": {"Tl–Tl": 3.48, "K–Tl": 3.56, "K–K": 3.59}, "lowest_mixture_of_other_formulas": [{"formula": "K3TlO2", "space_group": "Pnma", "share_of_atoms": 0.588, "formation_energy_eV_per_atom": -1.191, "structure_is_by_analogy": true}, {"formula": "K2Tl12O7", "space_group": "P-3", "share_of_atoms": 0.412, "formation_energy_eV_per_atom": -0.809, "structure_is_by_analogy": true}], "energy_above_that_mixture_meV_per_atom": -95}, "measured": ["Measured at an unlisted temperature: a = 12.870 Å, b = 3.621 Å, c = 6.286 Å and β = 106.50° (Sabrowsky, Zeitschrift für anorganische und allgemeine Chemie 438, 213, 1978; COD 1528008). The relaxed volume is 3.0% smaller. In the measured cell, the relaxed fractional coordinates put every atom within 0.16 Å of its measured place. One K atom's 3 nearest O in the measured crystal lie at a mean of 2.60 Å, and in the relaxed one the same atoms lie at a mean of 2.66 Å. Either the calculation or the measurement may be at fault, since published coordinates are often much less sure than the cell.", "Measured: volume 23.41 Å³/atom (diffraction)."], "notes_on_the_results": {"notes": ["DFT reaches this structure both by itself and after a learned potential has taken the relaxation's first steps. No distortion of lower symmetry was looked for, except any that an order of spins or orbitals brings, so the crystal may be unstable against one.", "Through its 3 O, Tl shares edges with 2 Tl, and corners with 2 Tl (Tl–O–Tl 96°). That count leaves out K.", "The strongest bonds, judged by their lengths, form a three-dimensional network only if contacts that aren't among the listed neighbours are counted too, of which the shortest is K–Tl at 3.72 Å.", "Learned potentials relaxed some other structures of this formula and put them higher, and DFT didn't calculate them. The nearest is in space group P6_3mc, and is estimated to lie about 90 meV per atom higher.", "The relaxed crystal is itself among the listed phases, one from the Materials Project, and the Materials Project or the COD lists a sample in its space group.", "No moments survive from a start with parallel spins.", "The band gap is indirect, from a point near k = (0, 0.36, 0) to a point near k = (0.77, 0, 0.32). The least direct gap lies at a point near k = (1.19, 0, −0.34). Here k is in the reciprocal axes of the conventional cell."]}, "run_times": {"relaxation_and_ground_state": ["Our DFT code, r²SCAN+rVV10 single point, 4 runs (6 atoms): from 6 s (48 k-points) to 19 s (80 k-points, spin-polarised) on 4 vCPUs, summing to 51 s.", "Our DFT code, r²SCAN+rVV10 relaxation, 2 runs (6 atoms, 6 steps): 10 s (48 k-points) and 17 s (80 k-points) on 4 vCPUs (AMD EPYC).", "Our DFT code, r²SCAN+rVV10 single point with band energies, 3 runs (6 atoms, 80 k-points): from 4 s (bands at 11 k-points) to 11 s (bands at 143 k-points) on 4 vCPUs, summing to 20 s.", "Our DFT code, r²SCAN+rVV10+SOC single point with band energies (6 atoms, 48 k-points, bands at 15 k-points): 5 s on 4 vCPUs (AMD EPYC 9R45).", "Together these used 6.9 vCPU-minutes."]}}